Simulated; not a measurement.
{"formula": "K2SBr6", "space_group": "Fm-3m", "property": "relaxed structure and formation energy", "method": {"name": "r²SCAN+rVV10", "program": "dft"}, "notes": ["A learned potential took the relaxation's first steps, and DFT finished it. No distortion of lower symmetry was looked for, except any that an order of spins or orbitals brings, so the crystal may be unstable against one.", "The hull is built from a list of measured and predicted phases of these elements, in the same method. Most of those were relaxed by a learned potential and then loosely by DFT, which in a few left the potential's cell as it was.", "The formation energy is relative to bcc K, orthorhombic S₈ and solid Br₂.", "The gap of a halide in r²SCAN+rVV10 is typically 25 to 35% too narrow, by our tests."], "values": {"formation_energy_eV_per_atom": -0.9, "energy_above_hull_meV_per_atom": 22, "cohesive_energy_eV_per_atom": 2.43, "band_gap_eV": 1.38, "gap_is_direct": false, "least_direct_gap_eV": 1.82, "density_g_per_cm3": 3.7, "volume_Å3_per_atom": 29.43, "magnetic_order": "none", "dimensions_of_bonding": 3, "is_polar": false, "nearest_neighbours_Å": {"S–Br": 2.49, "K–Br": 3.6}, "neighbours": {"K": "12 Br at 3.60 Å [KBr₁₂ cuboctahedron]", "S": "6 Br at 2.49 Å", "Br": "1 S at 2.49 Å and 4 K at 3.60 Å"}, "lowest_mixture_of_other_formulas": [{"formula": "KBr3", "space_group": "Pnma", "share_of_atoms": 0.667, "formation_energy_eV_per_atom": -1.036, "structure_is_by_analogy": true}, {"formula": "S2Br2", "space_group": "Aea2", "share_of_atoms": 0.222, "formation_energy_eV_per_atom": -0.05, "structure_is_from": "the Materials Project"}, {"formula": "KBr", "space_group": "Fm-3m", "share_of_atoms": 0.111, "formation_energy_eV_per_atom": -1.979, "structure_is_from": "the Materials Project"}], "energy_above_that_mixture_meV_per_atom": 22}, "structure": {"cell": {"a": 10.194}, "sites": [["K", "8c", 0.25, 0.25, 0.25], ["S", "4a", 0, 0, 0], ["Br", "24e", 0.2445, 0, 0]], "relaxed_in": "r²SCAN+rVV10", "before_relaxation": {"source": "a calculated one from the Alexandria database", "space_group": "Fm-3m", "cell": {"a": 10.507}, "sites": [["K", "8c", 0.25, 0.25, 0.25], ["S", "4a", 0, 0, 0], ["Br", "24e", 0.2396, 0, 0]]}}, "notes_on_the_results": {"notes": ["Another structure of this formula, one built by analogy with a form of K₂TeBr₆, in space group P2_1/c, lies 2 meV per atom below the crystal, which counts as a tie, and has nearly the same volume.", "The relaxed crystal is itself among the listed phases, one built by analogy with a form of K₂SeBr₆.", "No moments survive from a start with parallel spins.", "The band gap is indirect, from Γ to L. The least direct gap lies at L."], "on_the_method": {"known_error": "On compounds with a large volume per atom in our tests, it missed measured formation enthalpies by 0.06 eV per atom and volumes by 1.7% on average. Its competing phases and elements may have used any of our builds. Put on one zero, their energies agreed within 0.13 meV per atom in nine of ten, but about one magnetic run in fifty ended in another state."}}, "run_times": {"relaxation_and_ground_state": ["The learned potential PET-MAD, first guess at the structure, which DFT may not use (9 atoms): 14 s on 4 vCPUs (Intel Xeon).", "r²SCAN+rVV10 single point, 2 runs (9 atoms): 10 s (4×4×4 k-mesh, spin-polarised) and 11 s (5×5×5 k-mesh) on 4 vCPUs (Intel Xeon).", "r²SCAN+rVV10 relaxation (9 atoms, 4×4×4 k-mesh, 5 steps): 10 s on 4 vCPUs (Intel Xeon).", "r²SCAN+rVV10 single point with band energies, 2 runs (9 atoms, 4×4×4 k-mesh): 7 s (bands at 21 k-points) and 10 s (bands at 5 k-points) on 4 vCPUs (Intel Xeon).", "Together these used 4.1 vCPU-minutes."]}}